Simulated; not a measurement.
{"formula": "TiSe2", "space_group": "R-3m", "property": "plasma frequency and Fermi velocity", "method": {"name": "r²SCAN+rVV10", "program": "The DFT code and BoltzTraP2 26.3.1", "known_error": "In our tests on 28 metals, its plasma frequencies missed the measured ones by 13% in the median and were mostly too high, most of all in the magnets Fe and FeSn, at 1.7 and 2.6 times the measured."}, "notes": ["BoltzTraP2 interpolated the bands from 7050 irreducible k-points. The sums over the Fermi surface are at 300 K, without spin–orbit coupling. The plasma frequency is Drude's, unscreened. All electrons are taken to have one mean free path λ, which isn't calculated. Correlations that make electrons heavier are left out."], "caution": "The crystal's structure or ground state is in some doubt; see the notes after the results.", "structure": {"cell": {"a": 3.541, "c": 18.834}, "sites": [["Ti", "3a", 0, 0, 0], ["Se", "6c", 0, 0, 0.2524]], "relaxed_in": "r²SCAN+rVV10", "starting_structure": "a calculated one from the Alexandria database"}, "values": {"plasma_frequency_eV": 1.81, "rms_fermi_velocity_1e5_m_per_s": 3.9, "resistivity_times_mean_free_path_1e-16_ohm_m2": 66.8, "lowest_plasma_frequency_eV": 0.61, "highest_plasma_frequency_eV": 2.17, "resistivity_times_mean_free_path_along_best_axis_1e-16_ohm_m2": 48.4, "resistivity_times_mean_free_path_along_worst_axis_1e-16_ohm_m2": 280}, "measured": ["Measured on TiSe2 (P-3m1): plasma energy 0.992 eV (single crystal, in the basal plane, 300 K, Drude-Lorentz fit to infrared reflectance)."], "ground_state": {"method": "r²SCAN+rVV10", "program": "dft", "energy_above_hull_meV_per_atom": 11, "magnetic_order": "none"}, "notes_on_the_results": {"notes": ["The plasma frequency is 2.17 eV in the ab plane and 0.61 along c, with a root mean square of 1.81. On their own k-mesh, these sums have 0.19 states per eV and atom at the Fermi level.", "The resistivity times λ is 48.4 × 10⁻¹⁶ Ω m² in the ab plane and 280 along c, with a harmonic mean of 66.8.", "The remaining notes are on the crystal's structure and ground state.", "The crystal's relaxation began in space group C2/m with 3 atoms in the primitive cell, and ended within 0.03 Å of the higher symmetry of space group R-3m.", "The crystal lies 11 meV per atom above another structure of this formula, in space group P-3m1."]}, "run_times": {"this_property": ["r²SCAN+rVV10 single point with band energies, 4 runs (3 atoms, 720 k-points): from 10 s (bands at 280 k-points) to 13 s (bands at 320 k-points) on 4 vCPUs (AMD EPYC), summing to 47 s.", "r²SCAN+rVV10 single point with band energies, 4 runs (3 atoms, 720 k-points): from 9 s (bands at 860 k-points) to 15 s (bands at 3,525 k-points) on 16 vCPUs (AMD EPYC), summing to 52 s.", "BoltzTraP2, band interpolation and Boltzmann transport, 3 runs (3 atoms, 5 bands): from 5 s (280 irreducible k-points) to 21 s (2,120 irreducible k-points) on 4 vCPUs (Intel Xeon), summing to 32 s.", "BoltzTraP2, band interpolation and Boltzmann transport (3 atoms, 5 bands, 7,050 irreducible k-points): 93 s on 32 vCPUs (AMD EPYC).", "Together these used 69 vCPU-minutes."]}}